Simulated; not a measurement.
{"formula": "Ba2SnAs2", "space_group": "P2_1/c", "property": "electric field gradients and quadrupole couplings", "method": {"name": "r²SCAN+rVV10", "program": "dft", "known_error": "In our tests on 74 crystals, 83 quadrupole couplings of various elements lay typically 10% from the measured ones, and within 25% four times in five, though small ones can be far off."}, "notes": ["The gradients are for atoms at rest. Vzz is the tensor's principal value of largest size. A coupling is the size of eQVzz/h, for the isotope's tabulated quadrupole moment Q (Stone, IAEA, INDC(NDS)-0833, 2021). A site's number counts its element's sites in the structure's order.", "Spin–orbit coupling is left out, which can move the gradients at and beside Sn. In our tests it moved some heavy elements' by next to nothing, and Bi's in Bi₂Se₃ by over half."], "caution": "Some of these results are doubtful; see the notes after them.", "values": {"sites": {"Ba1": {"Vzz_1e21_V_per_m2": -1.51, "asymmetry": 0.96, "isotope": "137Ba", "quadrupole_coupling_size_MHz": 8.63, "highest_NQR_line_MHz": 4.93}, "Ba2": {"Vzz_1e21_V_per_m2": 6.95, "asymmetry": 0.39, "isotope": "137Ba", "quadrupole_coupling_size_MHz": 39.6, "highest_NQR_line_MHz": 20.3}, "Sn": {"Vzz_1e21_V_per_m2": 19.8, "asymmetry": 0.59}, "As1": {"Vzz_1e21_V_per_m2": 19.6, "asymmetry": 0.25, "Vzz_axis": "towards a neighbouring Sn", "isotope": "75As", "quadrupole_coupling_size_MHz": 147, "highest_NQR_line_MHz": 74.5}, "As2": {"Vzz_1e21_V_per_m2": 16.1, "asymmetry": 0.45, "Vzz_axis": "at 13° to its shortest bond (to Sn)", "isotope": "75As", "quadrupole_coupling_size_MHz": 121, "highest_NQR_line_MHz": 62.7}}}, "structure": {"cell": {"a": 8.941, "b": 9.79, "c": 7.849, "beta": 105.09}, "sites": [["Ba", "4e", 0.0084, 0.1351, 0.2575], ["Ba", "4e", 0.4569, 0.6584, 0.0883], ["Sn", "4e", 0.3481, 0.0544, 0.9885], ["As", "4e", 0.2203, 0.6134, 0.6629], ["As", "4e", 0.2428, 0.1144, 0.6567]], "relaxed_in": "r²SCAN+rVV10", "starting_structure": "a calculated one from the Open Quantum Materials Database"}, "ground_state": {"method": "r²SCAN+rVV10", "program": "dft", "energy_above_hull_meV_per_atom": 12, "magnetic_order": "none"}, "notes_on_the_results": {"notes": ["By Löwdin's projections, As1's p orbital along the axis of Vzz holds 1.08 electrons, and the two across it 1.40 each on average; As2's p orbital along the axis of Vzz holds 1.09 electrons, and the two across it 1.38 each on average. These counts move charge from anions to cations, so they compare only between sites with like neighbours, and to about 0.03 electron. In our tests such counts followed large changes of a gradient, but not always those of about 10%.", "Where the asymmetry is near 1, Vzz's sign and axis say little.", "The remaining notes are on the crystal's structure and ground state.", "At its size, the gap in r²SCAN+rVV10 is typically 20 to 40% too narrow, by our tests, and can be under half the real one."]}, "run_times": {"this_property": ["r²SCAN+rVV10 single point with electric field gradients (20 atoms, 60 k-points): 26 s on 16 vCPUs (AMD EPYC).", "r²SCAN+rVV10 single point (20 atoms, 60 k-points): 29 s on 16 vCPUs (AMD EPYC).", "Together these used 15 vCPU-minutes."]}}